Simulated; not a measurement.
{"title": "A matched pair for the selective deposition of Mo: MoCl₅, with SiMe₃(NMe₂) as the inhibitor, on Cu(111) and on SiO₂", "precursor": "MoCl₅ [molybdenum pentachloride]", "inhibitor": "SiMe₃(NMe₂) [(dimethylamino)trimethylsilane]", "co-reactant": "H₂ [hydrogen]", "series": ["Selective deposition: MoCl₅ [molybdenum pentachloride], after SiMe₃(NMe₂) [(dimethylamino)trimethylsilane], on two surfaces. The first is each member in turn, and the second is amorphous SiO₂ with 4.1 OH per nm²", "Selective deposition: each precursor, after SiMe₃(NMe₂) [(dimethylamino)trimethylsilane], on two surfaces. The first is bare Cu(111), and the second is amorphous SiO₂ with 4.1 OH per nm²", "Selective deposition: MoCl₅ [molybdenum pentachloride], after each inhibitor, on two surfaces. The first is bare Cu(111), and the second is amorphous SiO₂ with 4.1 OH per nm²"], "method": "Plane-wave PAW DFT, on periodic slabs. Learned potentials quenched any glass and proposed the poses and paths, and r²SCAN+rVV10 refined the lowest, so it gives the structures, bond lengths and charges. The other functionals' energies are single points on those structures, with hybrids only where the slab has a gap. A lower pose or path may exist, and only a few sorts of first reaction were searched. On a layer those were up to three sorts at what is left of the surface, and one attack on the inhibitor.", "known_errors": "Such calculations failed our test of whether they predict a measured selectivity. A kinetic rule, which we fixed beforehand, turned their energies into a call of growth on one surface, on the other, or with no selectivity. It was right for 22 of 50 published cases (44%), where always saying “no selectivity” is right for 25. Of the 25 selective cases it got 6 and had 3 backwards, and it called 9 of the other 25 selective. Where all the functionals agreed it was right for 19 of 38. On 24 further cases it got 11, as does that same guess. This tests the slabs, the energies and that rule together, and says nothing of any one energy's accuracy. The simpler comparisons of rates that are given here weren't tested themselves, and neither they nor the methods' agreement should be read as a forecast of whether or where a film grows. Each surface is one small, ideal patch, which is taken to stay as it is. A rate is that of the most reactive site that was found, however scarce, so a face with few such sites can seem as reactive as one with many. Steps, grain boundaries, dirt, later reactions, the precursor's decomposition in the gas and the growth of nuclei are left out, so a ratio of first steps' rates isn't a film's selectivity. This method's transition states missed our check against measurements: r²SCAN+rVV10 put 18 of 19, mostly of small molecules on silicon and metals, lower against the gas than experiments do, and was off by 0.38 eV on average (76% of their mean size, or 3.7 decades in a rate at 250 °C), and rev-vdW-DF2 by 0.30 eV (59%). A second check judged r²SCAN+rVV10's mean errors by pass marks that we fixed beforehand. Its measurements are mostly of small molecules, and its desorptions mostly of weakly bound ones, near 200 K. The 55 free-energy barriers to desorption from metals were 22% off, mostly too high, which passes, but is no better than guessing one value for all (rev-vdW-DF2 was 30% off, mostly too low, and misses). Without Au and Ag r²SCAN+rVV10's error is 32%, which would miss. The 31 on bare oxides and graphite were 18% off, which passes (rev-vdW-DF2 was 29% off, and misses). The 20 prefactors of desorption were 1.5 decades off, mostly too high, which only just passes, but is no better than guessing one value for all. The 16 free-energy barriers to a first reaction on metals were 26% off, mostly too low, which misses (rev-vdW-DF2 was 26% off, mostly too low, and misses). The 14 free-energy barriers to a layer's decomposition on metals were 51% off, mostly too high, which misses, and is no better than guessing one value for all (rev-vdW-DF2 was 50% off, and misses). The worst was four times too high, in a perfect layer that left its fragments no free site, and 3 more layers gave no value. The 10 chances that a precursor reacts at a collision were 4.2 decades off, too high in 8, which misses, and is no better than guessing one value for all (rev-vdW-DF2 was 4.0 decades off, too high in 8, and misses). About half of those references are our estimates from the dose that saturates a face, whereas the calculation is for its best site. The 12 chances that H₂ or CH₄ reacts at a collision with a metal were 1.6 decades off, too high in 12, which passes (rev-vdW-DF2 was 1.0 decades off, too high in 10, and passes). The 43 full layers' densities were 27% off, which misses. On metals the outcome was right for 42 of 43 molecules that react on heating, and 18 of 27 that leave whole, which misses. Another 5 of its slowest cases hadn't ended. No rate was checked for a precursor of Mo, Ru or Hf, on a native oxide, or for any precursor on a layer. The SiO₂ slab isn't in its lowest form. The values here count from the slab as it was prepared, unless they say otherwise.", "definitions": "Energies are electronic ones, in eV, with no zero-point term. A binding energy, a top and a reaction energy count from the surface and the molecule apart, and are negative where they lie lower. A reaction's top is its highest saddle, or what stands in for one, and its products may lie higher still. Its barrier is that top above the whole molecule's bound state, as it's given. No barrier was searched between that state and the gas or a path's start, so the desorption barrier is taken as the binding's size. A reaction's values are those of the site where its path was followed, and its product may lie lower at another. A table of the fastest reaction's rates takes each method's own fastest at each temperature. But on a layer each reaction's way in from the gas was followed too, and gives the top where it's the harder step. A layer's loss counts from the intact layer, with any co-reactant apart. It's that of one of the better-held molecules, so a weaker one may go sooner, and the last ones later. A method that has no value for it is given r²SCAN+rVV10's in the fates. Those and the uptakes are a freshly dosed layer's, before any co-reactant. A star marks what is bound to the surface, and ·H a molecule or ligand that has taken up a hydrogen.", "rates": {"about": "Rates are by transition-state theory, from each named method's energies on r²SCAN+rVV10's structures, with a value for each temperature. The spread is the range of the methods' logarithms. rev-vdW-DF2 and optB88-vdW are close kin, so their agreement shows little. Gases are ideal, with their translation, rigid rotation, symmetry number and spin. Calculated vibrations are r²SCAN+rVV10's harmonic ones, of the whole molecule and of the surface's light atoms that it engages. A small imaginary one counts as real, and any under 50 cm⁻¹ is raised to that. Vibrations from the clean face are r²SCAN+rVV10's harmonic ones for the same sort of state without the inhibitor, so they leave out any entropy that crowding takes. Estimated vibrations come from a rule of ours, which turns a gas's rigid motions into soft vibrations and is fitted to calculated ones, so their prefactors are only typical ones. On 919 calculated states, most of them outside that fit, it misses the free energy's thermal part by 12% on average (about 13-fold in a rate at 280 °C), and by far more with bulky ligands, so it's shifted to match a like calculated state where there is one. Every site is taken to cover 0.2 nm², to match the calculated one, to ignore its neighbours and to trap each molecule that strikes it while it's empty. Desorption follows from that by detailed balance. “At once” marks a constant over kT/h, about 10¹³ s⁻¹, where this theory fails and no spread is given. A reaction's rate is how fast an unreacted site is converted for good, if that were its only reaction. A product can fall back until its by-product leaves, or until a further step uses it up, which is assumed to take a second. Only the time that a site spends unreacted is counted, so a rate can exceed that step's. A layer's group that leaves as a molecule counts as lost only once it's in the gas. An H atom that splits off an arriving molecule on a metal is assumed not to return. The rate includes the wait for a molecule, so it can't exceed the collisions, and methods that all reach that limit may still differ on the barrier. Tunnelling, other conformers and a weakly bound molecule's free gliding are left out, so the spread isn't the whole error. These are single steps on an ideal face, and not rates of growth.", "celsius": [250, 400, 550], "pressures_Pa": {"precursor": 10, "inhibitor": 100, "co-reactant": 100}}, "surfaces": {"Cu(111)": {"is": "bare Cu(111)", "work_function_eV": {"r²SCAN+rVV10": 4.93}}, "SiO₂": {"is": "amorphous SiO₂ with 4.1 OH per nm²", "note": "This is one patch of 1.5 nm² of one glass, whose sites differ from each other and from other patches'. It has strained small rings, and hollows about 5 Å deep.", "slab's_band_edges_from_the_vacuum_eV": {"r²SCAN+rVV10": {"highest_filled": -8.15, "lowest_empty": -1.93}, "HSE06-D3(BJ)": {"highest_filled": -9.09, "lowest_empty": -1.75}}}}, "precursor_on_the_clean_surfaces": {"Cu(111)": {"cell": "0.88 nm², 64 atoms before the gas, 4×4 k-points and 510 eV", "whole_molecule": {"held_by": "3 bonds between its Mo and the face's Cu and 6 bonds between its Cl and the face's Cu", "shortest_distances_Å": {"its Mo to the face's Cu": 2.61, "its Cl to the face's Cu": 2.32}, "its_most_stretched_bond": "Mo–Cl, by 14%", "bader_charge_of_the_bound_molecule_e": -1.17, "binding_energy_eV": {"r²SCAN+rVV10": -3.84, "rev-vdW-DF2": -2.63, "optB88-vdW": -2.68, "spread": "1.21 eV (32%)"}, "vibrations": "calculated", "desorption": {"log10_prefactor_per_second_at_400_C": 17.2, "log10_rate_constant_per_second": {"r²SCAN+rVV10": [-18.5, -10.5, -5.5], "rev-vdW-DF2": [-6.9, -1.5, 1.9], "optB88-vdW": [-7.4, -1.9, 1.6], "spread": [11.6, 9.0, 7.4]}}}, "fastest_reaction_by_r²SCAN+rVV10_at_400_C": {"equation": "MoCl₅ → MoCl₄* + Cl*", "doubts": ["Some of these results are doubtful; see the notes after them."], "sort": "scission of its Mo–Cl bond", "lengths_at_its_top_Å": {"Mo–Cl, parting": 3.39}, "bader_charge_of_the_gas's_atoms_at_its_end_e": -1.53, "barrier_eV": {"r²SCAN+rVV10": 0.26, "rev-vdW-DF2": 0.24, "optB88-vdW": 0.24, "spread": "0.02 eV (8%)"}, "top_eV": {"r²SCAN+rVV10": -3.57, "rev-vdW-DF2": -2.39, "optB88-vdW": -2.44, "spread": "1.18 eV (33%)"}, "reaction_energy_eV": {"r²SCAN+rVV10": -4.16, "rev-vdW-DF2": -2.82, "optB88-vdW": -2.86, "spread": "1.34 eV (32%)"}, "vibrations": "calculated", "log10_prefactor_per_second_at_400_C": 12.7, "notes_on_the_results": {"doubts": ["By r²SCAN+rVV10 at 400 °C its product mostly falls back, so its rate rests on the assumed further step, and would be higher if that is quicker, as when its parts move apart on the metal or one of them desorbs."]}}, "log10_rate_of_the_fastest_reaction_per_site_per_second": {"r²SCAN+rVV10": [3.0, 2.3, 1.9], "rev-vdW-DF2": [1.7, 1.3, 1.0], "optB88-vdW": [1.6, 1.2, 1.0], "spread": [1.4, 1.1, 0.9]}}, "SiO₂": {"cell": "1.45 nm², 101 atoms before the gas, 1×1 k-points and 540 eV", "whole_molecule": {"held_by": "1 bond between its Mo and the face's O and 1 hydrogen bond between its Cl and the face's H", "shortest_distances_Å": {"its Mo to the face's O": 2.28, "its Cl to the face's H": 2.11}, "bader_charge_of_the_bound_molecule_e": -0.04, "binding_energy_eV": {"r²SCAN+rVV10": -1.08, "rev-vdW-DF2": -0.9, "optB88-vdW": -1.18, "HSE06-D3(BJ)": -1.15, "spread": "0.28 eV (26%)"}, "vibrations": "calculated", "desorption": {"log10_prefactor_per_second_at_400_C": 17.6, "log10_rate_constant_per_second": {"r²SCAN+rVV10": [8.3, 10.4, 11.7], "rev-vdW-DF2": [10.0, 11.7, 12.8], "optB88-vdW": [7.4, 9.7, 11.1], "HSE06-D3(BJ)": [7.6, 9.9, 11.3], "spread": [2.6, 2.0, 1.7]}}}, "fastest_reaction_by_r²SCAN+rVV10_at_400_C": {"equation": "O–H* + MoCl₅ → O–MoCl₄* + HCl", "doubts": ["Some of these results are doubtful; see the notes after them."], "sort": "exchange of its Cl with the face's O–H", "lengths_at_its_top_Å": {"O–H, parting": 1.83, "H–Cl, forming": 1.31, "Mo–O, forming": 1.96}, "barrier_eV": {"r²SCAN+rVV10": 0.66, "rev-vdW-DF2": 0.6, "optB88-vdW": 0.56, "HSE06-D3(BJ)": 0.64, "spread": "0.10 eV (15%)"}, "top_eV": {"r²SCAN+rVV10": -0.41, "rev-vdW-DF2": -0.31, "optB88-vdW": -0.62, "HSE06-D3(BJ)": -0.51, "spread": "0.31 eV (76%)"}, "reaction_energy_with_the_by_product_in_the_gas_eV": {"r²SCAN+rVV10": -0.2, "rev-vdW-DF2": -0.15, "optB88-vdW": -0.4, "HSE06-D3(BJ)": -0.35, "spread": "0.25 eV (125%)"}, "the_same_with_the_product_settled_to_a_lower_form_which_the_rates_do_not_use_eV": {"r²SCAN+rVV10": -0.67, "rev-vdW-DF2": -0.5, "optB88-vdW": -0.65, "HSE06-D3(BJ)": -0.72, "spread": "0.22 eV (33%)"}, "desorption_barrier_of_the_by_product_eV": {"r²SCAN+rVV10": 0.34, "rev-vdW-DF2": 0.31, "optB88-vdW": 0.4, "HSE06-D3(BJ)": 0.37, "spread": "0.09 eV (26%)"}, "vibrations": "calculated", "log10_prefactor_per_second_at_400_C": 13.3, "notes_on_the_results": {"doubts": ["Another proposed path, which might be lower, came to nothing in DFT."]}}, "log10_rate_of_the_fastest_reaction_per_site_per_second": {"r²SCAN+rVV10": [3.1, 2.3, 1.8], "rev-vdW-DF2": [2.2, 1.6, 1.2], "optB88-vdW": [4.1, 3.7, 3.1], "HSE06-D3(BJ)": [3.8, 3.0, 2.4], "spread": [1.9, 2.1, 1.9]}, "other_reactions": [{"equation": "MoCl₅ → MoCl₄* + Cl*", "no_result": "DFT followed it, but its top, its product or its rate was unsound, so its values are left out. As calculated it wasn't clearly faster than those that are given, though it might be."}]}}, "inhibitor_on_the_clean_surfaces": {"Cu(111)": {"cell": "0.88 nm², 64 atoms before the gas, 4×4 k-points and 510 eV", "whole_molecule": {"held_by": "no bond or hydrogen bond, going by distances", "shortest_distances_Å": {"its N to the face's Cu": 2.36}, "its_most_stretched_bond": "Si–N, by 4%", "bader_charge_of_the_bound_molecule_e": 0.0, "binding_energy_eV": {"r²SCAN+rVV10": -0.93, "rev-vdW-DF2": -0.66, "optB88-vdW": -0.81, "spread": "0.27 eV (29%)"}, "vibrations": "calculated", "desorption": {"log10_prefactor_per_second_at_400_C": 17.7, "log10_rate_constant_per_second": {"r²SCAN+rVV10": [9.7, 11.5, 12.6], "rev-vdW-DF2": [12.4, "at once", "at once"], "optB88-vdW": [10.9, 12.5, "at once"], "spread": [2.7, null, null]}}}, "fastest_reaction_by_r²SCAN+rVV10_at_400_C": {"equation": "SiMe₃(NMe₂) → C₅H₁₄NSi* + H*, by C–H scission", "doubts": ["Some of these results are doubtful; see the notes after them."], "sort": "scission of one of its C–H bonds", "lengths_at_its_top_Å": {"C–H, parting": 2.1}, "bader_charge_of_the_gas's_atoms_at_its_end_e": -0.26, "barrier_eV": {"r²SCAN+rVV10": 0.96, "rev-vdW-DF2": 0.87, "optB88-vdW": 0.94, "spread": "0.09 eV (9%)"}, "top_eV": {"r²SCAN+rVV10": 0.03, "rev-vdW-DF2": 0.21, "optB88-vdW": 0.13, "spread": "0.18 eV"}, "reaction_energy_eV": {"r²SCAN+rVV10": -0.37, "rev-vdW-DF2": -0.09, "optB88-vdW": -0.17, "spread": "0.28 eV (76%)"}, "vibrations": "calculated", "log10_prefactor_per_second_at_400_C": 13.3, "notes_on_the_results": {"doubts": ["By r²SCAN+rVV10 at 400 °C its H could return within a second, so its rate holds only if that H is carried off."]}}, "log10_rate_of_the_fastest_reaction_per_site_per_second": {"r²SCAN+rVV10": [0.7, 0.7, 0.7], "rev-vdW-DF2": [-1.0, -0.7, -0.4], "optB88-vdW": [-0.2, -0.1, 0.1], "spread": [1.7, 1.4, 1.1]}, "other_reactions": [{"equation": "SiMe₃(NMe₂) → SiMe₃* + NMe₂*", "r²SCAN+rVV10": {"top_eV": 0.87, "reaction_energy_eV": -0.45}, "notes_on_the_results": {"doubts": ["At 400 °C its product mostly falls back."]}}]}, "SiO₂": {"cell": "1.45 nm², 101 atoms before the gas, 1×1 k-points and 540 eV", "whole_molecule": {"held_by": "1 hydrogen bond between its N and the face's H", "shortest_distances_Å": {"its N to the face's H": 1.61}, "its_most_stretched_bond": "Si–N, by 3%", "bader_charge_of_the_bound_molecule_e": 0.12, "binding_energy_eV": {"r²SCAN+rVV10": -1.08, "rev-vdW-DF2": -1.06, "optB88-vdW": -1.3, "HSE06-D3(BJ)": -1.18, "ωB97M-V": -1.06, "spread": "0.24 eV (22%)"}, "vibrations": "calculated", "desorption": {"log10_prefactor_per_second_at_400_C": 18.2, "log10_rate_constant_per_second": {"r²SCAN+rVV10": [8.8, 10.9, 12.2], "rev-vdW-DF2": [9.0, 11.1, 12.4], "optB88-vdW": [6.7, 9.3, 10.9], "HSE06-D3(BJ)": [7.9, 10.2, 11.7], "ωB97M-V": [9.1, 11.1, 12.4], "spread": [2.4, 1.8, 1.5]}}}, "fastest_reaction_by_r²SCAN+rVV10_at_400_C": {"equation": "O–H* + SiMe₃(NMe₂) → O–SiMe₃* + HNMe₂", "doubts": ["Some of these results are doubtful; see the notes after them."], "sort": "exchange of its NMe₂ with the face's O–H", "lengths_at_its_top_Å": {"O–H, parting": 2.16, "H–N, forming": 1.02, "Si–O, forming": 1.93}, "barrier_eV": {"r²SCAN+rVV10": 0.45, "rev-vdW-DF2": 0.48, "optB88-vdW": 0.43, "HSE06-D3(BJ)": 0.54, "ωB97M-V": 0.38, "spread": "0.16 eV (36%)"}, "top_eV": {"r²SCAN+rVV10": -0.64, "rev-vdW-DF2": -0.59, "optB88-vdW": -0.87, "HSE06-D3(BJ)": -0.64, "ωB97M-V": -0.68, "spread": "0.28 eV (44%)"}, "reaction_energy_with_the_by_product_in_the_gas_eV": {"r²SCAN+rVV10": -0.99, "rev-vdW-DF2": -0.92, "optB88-vdW": -1.02, "HSE06-D3(BJ)": -1.01, "ωB97M-V": -1.0, "spread": "0.10 eV (10%)"}, "desorption_barrier_of_the_by_product_eV": {"r²SCAN+rVV10": 0.51, "rev-vdW-DF2": 0.47, "optB88-vdW": 0.66, "HSE06-D3(BJ)": 0.54, "ωB97M-V": 0.54, "spread": "0.19 eV (37%)"}, "vibrations": "calculated", "log10_prefactor_per_second_at_400_C": 12.1, "notes_on_the_results": {"doubts": ["An approximate top stands in for its transition state, so its rate is rough.", "Its top is a saddle that a separate search of ours found, and wasn't converged again here."]}}, "log10_rate_of_the_fastest_reaction_per_site_per_second": {"r²SCAN+rVV10": [3.3, 2.4, 1.7], "rev-vdW-DF2": [2.8, 2.0, 1.4], "optB88-vdW": [5.1, 4.1, 3.2], "HSE06-D3(BJ)": [3.3, 2.3, 1.7], "ωB97M-V": [3.7, 2.6, 2.0], "spread": [2.3, 2.1, 1.8]}}}, "inhibitor_layers": {"Cu(111)": {"form": "a layer of SiC₅H₁₄N from SiMe₃(NMe₂), held by C–Cu bonds (SiMe₃(NMe₂) → SiC₅H₁₄N* + ½ H₂)", "height_Å": 6.2, "bonds_to_the_face": {"C–Cu": {"for_each_molecule": 1.5, "mean_Å": 2.17}, "N–Cu": {"for_each_molecule": 0.2, "mean_Å": 2.19}}, "share_of_the_face_hidden_from_above": 0.98, "widest_opening_from_above_Å": 0.5, "widest_opening_with_one_missing_Å": 5.2, "energy_of_adding_the_first_eV": {"r²SCAN+rVV10": -0.1, "rev-vdW-DF2": 0.21, "optB88-vdW": 0.15, "spread": "0.31 eV (310%)"}, "notes_on_the_results": {"doubts": ["By r²SCAN+rVV10 this form wouldn't be taken up in 100 s at 100 Pa and then stay for a second, between 100 and 300 °C, so the layer may not form.", "At 200 °C, with the inhibitor at 100 Pa and what it gives off at 0.1 Pa, this layer's free energy is about 2.2 eV a cell above that of the clean face, by r²SCAN+rVV10 and a lone molecule's thermal terms. So it would fill only with more of the inhibitor, or less of that gas."]}}, "SiO₂": {"form": "a layer of SiC₃H₉ from SiMe₃(NMe₂), held by Si–O bonds, in place of some of the face's H (SiMe₃(NMe₂) + H* → SiC₃H₉* + C₂H₇N)", "molecules_in_the_cell": 4, "molecules_per_nm2": 2.8, "height_Å": 3.1, "bonds_to_the_face": {"Si–O": {"for_each_molecule": 1.0, "mean_Å": 1.67}}, "share_of_the_face_hidden_from_above": 0.79, "widest_opening_from_above_Å": 3.2, "widest_opening_with_one_missing_Å": 5.1, "face's_protons_left_in_the_cell": {"O–H": 2}, "energy_of_adding_the_first_eV": {"r²SCAN+rVV10": -1.06, "rev-vdW-DF2": -0.97, "optB88-vdW": -1.11, "HSE06-D3(BJ)": -1.12, "ωB97M-V": -1.06, "spread": "0.15 eV (14%)"}, "loss_by_heat": {"equation": "C₃H₉OSi* + H* → C₃H₁₀OSi", "doubts": ["Some of these results are doubtful; see the notes after them."], "top_eV": {"r²SCAN+rVV10": 1.49, "rev-vdW-DF2": 1.39, "optB88-vdW": 1.46, "HSE06-D3(BJ)": 1.59, "ωB97M-V": 1.52, "spread": "0.20 eV (13%)"}, "reaction_energy_with_the_by_product_in_the_gas_eV": {"r²SCAN+rVV10": 2.16, "rev-vdW-DF2": 1.95, "optB88-vdW": 2.21, "HSE06-D3(BJ)": 2.31, "ωB97M-V": 2.17, "spread": "0.36 eV (17%)"}, "vibrations": "calculated and estimated", "log10_rate_per_molecule_per_second": {"r²SCAN+rVV10": [-1.4, 2.0, 4.1], "rev-vdW-DF2": [-0.4, 2.7, 4.7], "optB88-vdW": [-1.5, 2.2, 4.3], "HSE06-D3(BJ)": [-2.5, 1.3, 3.5], "ωB97M-V": [-1.7, 1.8, 3.9], "spread": [2.1, 1.4, 1.2]}, "notes_on_the_results": {"doubts": ["Its top has no imaginary vibration among the atoms that were moved, so it's very flat, or needs more of the face to move.", "A path with a saddle 0.28 eV lower was passed over, for its poorer product or its other stages.", "The step C₃H₉OSi* + H* → C₃H₁₀OSi uses up a cell's 2 remaining acidic H, so by itself it can take at most 2 of its 4 molecules, and only thins the layer.", "The layer is crowded, in that its weakest molecule gains 0.4 eV less than a lone one in r²SCAN+rVV10. Any one molecule's loss can relieve that, so a fast loss may only thin the layer."]}}, "loss_by_H₂": {"equation": "C₃H₉Si* + H₂ → C₃H₁₀Si + H*", "doubts": ["Some of these results are doubtful; see the notes after them."], "top_eV": {"r²SCAN+rVV10": 2.46, "rev-vdW-DF2": 2.38, "optB88-vdW": 2.44, "HSE06-D3(BJ)": 2.45, "ωB97M-V": 2.59, "spread": "0.21 eV (9%)"}, "reaction_energy_with_the_by_product_in_the_gas_eV": {"rev-vdW-DF2": 1.13, "optB88-vdW": 1.4, "HSE06-D3(BJ)": 1.21, "ωB97M-V": 1.29}, "vibrations": "calculated", "log10_rate_per_molecule_per_second": {"rev-vdW-DF2": [-19.4, -14.2, -10.9], "optB88-vdW": [-20.0, -14.7, -11.3], "HSE06-D3(BJ)": [-14.7, -11.3], "ωB97M-V": [-21.4, -15.8, -12.2]}, "notes_on_the_results": {"doubts": ["The layer is crowded, in that its weakest molecule gains 0.4 eV less than a lone one in r²SCAN+rVV10. Any one molecule's loss can relieve that, so a fast loss may only thin the layer."]}}}}, "precursor_on_a_full_layer": {"Cu(111)": "It wasn't calculated, since this layer isn't shown to stay at any of these temperatures, by any of the methods.", "SiO₂": {"note": "These take the layer as given, though r²SCAN+rVV10 doesn't show it to stay at 400 or 550 °C.", "cell": "1.45 nm², with 149 atoms in the slab and its layer, 1×1 k-points and a cutoff of 540 eV", "not_searched": ["The clean face's reaction MoCl₅ → MoCl₄* + Cl* wasn't searched here."], "whole_molecule": {"held_by": "no bond or hydrogen bond, going by distances", "shortest_distances_Å": {"its Cl to an inhibitor's H": 2.87}, "height_of_its_Mo_above_the_undisturbed_layer's_highest_heavy_atom_Å": 1.3, "bader_charge_of_the_bound_molecule_e": -0.01, "binding_energy_eV": {"r²SCAN+rVV10": -0.56, "rev-vdW-DF2": -0.51, "optB88-vdW": -0.76, "HSE06-D3(BJ)": -0.73, "spread": "0.25 eV (45%)"}, "vibrations": "estimated", "desorption": {"log10_rate_constant_per_second": {"r²SCAN+rVV10": [12.5, "at once", "at once"], "rev-vdW-DF2": [13.0, "at once", "at once"], "optB88-vdW": [10.6, 12.0, 12.8], "HSE06-D3(BJ)": [10.9, 12.2, 12.9], "spread": [2.4, null, null]}}}, "fastest_reaction_by_r²SCAN+rVV10_at_400_C": {"equation": "O–[C₃H₉Si]* + MoCl₅ → O–MoCl₄* + [C₃H₉Si]Cl, where the inhibitor's group is in square brackets", "sort": "an attack across the Si–O bond that anchors the inhibitor", "lengths_at_its_top_Å": {"Si–O, parting": 2.84, "Si–Cl, forming": 3.61, "Mo–O, forming": 1.97}, "barrier_eV": {"r²SCAN+rVV10": 1.67, "rev-vdW-DF2": 1.73, "optB88-vdW": 1.61, "HSE06-D3(BJ)": 1.74, "spread": "0.13 eV (8%)"}, "top_eV": {"r²SCAN+rVV10": 1.11, "rev-vdW-DF2": 1.22, "optB88-vdW": 0.86, "HSE06-D3(BJ)": 1.01, "spread": "0.36 eV (32%)"}, "reaction_energy_with_the_by_product_in_the_gas_eV": {"r²SCAN+rVV10": 0.11, "rev-vdW-DF2": 0.23, "optB88-vdW": 0.24, "HSE06-D3(BJ)": 0.0, "spread": "0.24 eV (218%)"}, "desorption_barrier_of_the_by_product_eV": {"r²SCAN+rVV10": 0.28, "rev-vdW-DF2": 0.19, "optB88-vdW": 0.57, "HSE06-D3(BJ)": 0.31, "spread": "0.38 eV (136%)"}, "vibrations": "estimated", "log10_prefactor_per_second_at_400_C": 12.2}, "log10_rate_of_the_fastest_reaction_per_site_per_second": {"r²SCAN+rVV10": [-12.0, -9.5, -7.8], "rev-vdW-DF2": [-13.1, -10.3, -8.5], "optB88-vdW": [-9.6, -7.6, -6.3], "HSE06-D3(BJ)": [-11.1, -8.7, -7.2], "spread": [3.5, 2.7, 2.2]}, "other_reactions": [{"equation": "O–H* + MoCl₅ → O–MoCl₄* + HCl", "doubts": ["Some of these results are doubtful; see the notes after them."], "r²SCAN+rVV10": {"top_eV": 1.68, "reaction_energy_with_the_by_product_in_the_gas_eV": 0.57}, "notes_on_the_results": {"doubts": ["Its saddle wasn't followed down to the reactants and the products."]}}]}}, "precursor_on_a_layer_with_one_molecule_missing": {"Cu(111)": "It wasn't calculated, since this layer isn't shown to stay at any of these temperatures, by any of the methods.", "SiO₂": {"note": "These take the layer as given, though r²SCAN+rVV10 doesn't show it to stay at 400 or 550 °C.", "cell": "1.45 nm², with 137 atoms in the slab and its layer, 1×1 k-points and a cutoff of 540 eV", "not_searched": ["The clean face's reaction MoCl₅ → MoCl₄* + Cl* wasn't searched here."], "whole_molecule": {"held_by": "no bond or hydrogen bond, going by distances", "shortest_distances_Å": {"its Cl to the face's Si": 3.53}, "height_of_its_Mo_above_the_undisturbed_layer's_highest_heavy_atom_Å": 0.4, "bader_charge_of_the_bound_molecule_e": 0.0, "binding_energy_eV": {"r²SCAN+rVV10": -0.66, "rev-vdW-DF2": -0.58, "optB88-vdW": -0.86, "HSE06-D3(BJ)": -0.81, "spread": "0.28 eV (42%)"}, "vibrations": "estimated", "desorption": {"log10_prefactor_per_second_at_400_C": 16.5, "log10_rate_constant_per_second": {"r²SCAN+rVV10": [11.6, 12.7, "at once"], "rev-vdW-DF2": [12.4, "at once", "at once"], "optB88-vdW": [9.6, 11.2, 12.2], "HSE06-D3(BJ)": [10.1, 11.6, 12.5], "spread": [2.8, null, null]}}}, "fastest_reaction_by_r²SCAN+rVV10_at_400_C": {"equation": "O–H* + MoCl₅ → O–MoCl₄* + HCl", "sort": "exchange of its Cl with the face's O–H", "lengths_at_its_top_Å": {"O–H, parting": 1.31, "H–Cl, forming": 1.47, "Mo–O, forming": 1.99}, "barrier_eV": {"r²SCAN+rVV10": 0.84, "rev-vdW-DF2": 0.98, "optB88-vdW": 0.98, "HSE06-D3(BJ)": 1.0, "spread": "0.16 eV (19%)"}, "top_eV": {"r²SCAN+rVV10": 0.18, "rev-vdW-DF2": 0.41, "optB88-vdW": 0.12, "HSE06-D3(BJ)": 0.19, "spread": "0.29 eV (161%)"}, "reaction_energy_with_the_by_product_in_the_gas_eV": {"r²SCAN+rVV10": 0.12, "rev-vdW-DF2": 0.32, "optB88-vdW": 0.11, "HSE06-D3(BJ)": 0.03, "spread": "0.29 eV (242%)"}, "vibrations": "calculated and from the clean face and estimated", "log10_prefactor_per_second_at_400_C": 12.1, "notes_on_the_results": {"doubts": ["In DFT its products didn't keep the equation's bonds while they lay together on the surface, so only their energy apart is given."]}}, "log10_rate_of_the_fastest_reaction_per_site_per_second": {"r²SCAN+rVV10": [-2.1, -1.8, -1.5], "rev-vdW-DF2": [-4.3, -3.5, -3.0], "optB88-vdW": [-1.5, -1.3, -1.2], "HSE06-D3(BJ)": [-2.2, -1.9, -1.6], "spread": [2.8, 2.2, 1.8]}, "other_reactions": [{"equation": "O–[C₃H₉Si]* + MoCl₅ → O–MoCl₄* + [C₃H₉Si]Cl, where the inhibitor's group is in square brackets", "doubts": ["Some of these results are doubtful; see the notes after them."], "r²SCAN+rVV10": {"top_eV": 1.19, "reaction_energy_with_the_by_product_in_the_gas_eV": -0.05}, "notes_on_the_results": {"doubts": ["Its saddle wasn't followed down to the reactants and the products."]}}]}}, "comparison": {"about": "These are calculated steps on ideal slabs, and no forecast of whether or where a film grows, even where the methods agree. A rule that we built on such steps called 22 of 50 published cases of selective deposition rightly (44%), where always saying “no selectivity” gets 25. What follows comes from the same states as the rates above. The precursor's uptake is how often an empty site gains it for at least a second. Where the bound molecule stays that long, every collision is assumed to count, less any that a calculated saddle before that state turns back. Otherwise it's the collisions times the chance of its likeliest reaction that leaves its central atom there. It has a range where a product can fall back or carry that atom off, or where the whole molecule, if it ignored its neighbours, would fill most sites but leaves within a second, as the further step that uses that state up takes a second or no time. Where r²SCAN+rVV10 has a by-product leave within that second, its calculated exit is the further step, and gives no range. By our own criterion the inhibitor stays where a lone molecule takes the layer's form within 100 s at 100 Pa, and then can't return to the gas within a second. A form that loses an H to a metal, or an acidic one to a bare metallic nitride's N or a metal's adsorbed O (whose hop to the metal is assumed), stays instead unless it's over 0.2 eV uphill in free energy, with that H adsorbed or gone as H₂ at 0.1 Pa, and always where we lack the H's energy. The layer is then taken to be complete, unless heat removes one of its molecules, or takes one over the top of a scission on a metal (other than a β hydrogen's), within a second, which may only thin it, and the precursor then has no rate. Nor has it where a form that wouldn't last crosses such a top, or loses one of two fragments other than H, sooner than it returns to the gas. Otherwise, where no form stays the surface is taken to be clean, though a few molecules may still break there, and where only another form does, whose layer wasn't calculated, the precursor has no rate. A layer is full by our own cut-off on what a further molecule gains, and a missing molecule's site is as it was before the inhibitor came. Further bonds, cross-links and reactions of a molecule's leftover ligands are left out, and only a few sorts of loss were searched. A form that has given off a by-product is assumed not to return, though on a hydroxylated oxide it might, by taking a neighbouring OH's proton.", "the_inhibitor's_fate": {"Cu(111)": {"r²SCAN+rVV10": ["doesn't stay", "doesn't stay", "doesn't stay"], "rev-vdW-DF2": ["doesn't stay", "doesn't stay", "doesn't stay"], "optB88-vdW": ["doesn't stay", "doesn't stay", "doesn't stay"]}, "SiO₂": {"r²SCAN+rVV10": ["stays", "is thinned by heat", "is thinned by heat"], "rev-vdW-DF2": ["stays", "is thinned by heat", "is thinned by heat"], "optB88-vdW": ["stays", "is thinned by heat", "is thinned by heat"], "HSE06-D3(BJ)": ["stays", "is thinned by heat", "is thinned by heat"], "ωB97M-V": ["stays", "is thinned by heat", "is thinned by heat"]}}, "log10_of_the_precursor's_uptake_on_Cu(111)_over_that_on_SiO₂": {"without the inhibitor": {"r²SCAN+rVV10": [1.0, 1.8, 2.2], "rev-vdW-DF2": [2.0, 2.5, 1.9], "optB88-vdW": [0.0, 0.4, 0.3], "spread": [2.0, 2.1, 1.9]}}, "at_400_C": {"the inhibitor": "By r²SCAN+rVV10, on Cu(111) the inhibitor doesn't stay, and on SiO₂ it is thinned by heat. On SiO₂ the inhibitor's own barrier is rough, as its top is no saddle. On SiO₂ heat removes a better-held molecule of the layer in very roughly 10^-2 s (C₃H₉OSi* + H* → C₃H₁₀OSi, +2.2 eV), but that uses up the acidic H, and so only thins it. What that leaves can differ from the calculated gap.", "without the inhibitor": "By r²SCAN+rVV10, on Cu(111) the precursor binds by 3.8 eV and stays, and is assumed to be taken up at every collision, which is an upper limit, as any barrier on its way in is left out. On SiO₂ the precursor is taken up by reacting (O–H* + MoCl₅ → O–MoCl₄* + HCl), at about 10^2 s⁻¹. On SiO₂ that reaction may have an easier way than the one that is given, so the rate may be too low. Its calculated uptake is at least tenfold faster on Cu(111) by r²SCAN+rVV10 and rev-vdW-DF2, but within tenfold on the two by optB88-vdW. It's over 1 s⁻¹ on both by all 3 methods."}}}